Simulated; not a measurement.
{"formula": "V4SbSe8", "space_group": "I-4m2", "property": "orbital make-up of the electronic states", "method": {"name": "r²SCAN, with Löwdin's projections of the states", "program": "our DFT code", "known_error": "In our tests on 61 crystals, our DFT code and VASP agreed within 0.05 eV on a centre and 1 point on a share nine times in ten, but another choice of orbitals often changes a share by 10 to 60% of itself, and typically moves a centre by 0.1 eV, or by 0.3 for an early metal's d and 0.7 for a metal's p."}, "notes": ["Our DFT code projects the states on free atoms' orbitals, made orthogonal by Löwdin's method, and our own script averages over energy, so counts and shares are approximate.", "A shell's centre is the mean energy of the middle 80% of its filled states, over all its element's atoms, and its marks are the means around their 10% and 90% points. Its count includes its share of the bonds, so a formally empty shell has one too.", "Energies are from the Fermi level, and states are counted down to −17 eV. A shell may have gaps between its marks, so its centre is a mean and needn't be a level. Weight in a distant band can pull a mark far out, and the centre too.", "Densities of states are of both spins, and are converged to about 5%, except beside narrow peaks and in dips. Those at the Fermi level are averaged over about 0.1 eV, so beside a steep edge they take in its tail.", "The rest of the states lies in shells that aren't named, such as most elements' outer s, or in no orbital, as between the atoms. Most metals' empty p shells aren't projected on, so their neighbours' counts and shares take in part of that weight.", "These states are calculated without spin–orbit coupling, which would split Sb 5p and Se 4p.", "The remaining notes are on the crystal's structure and ground state.", "Without a U, r²SCAN can turn an insulating sulfide or selenide with moments into a metal, as r²SCAN did GaV₄S₈ in our tests, though most such metals had no gap in HSE06 either.", "r²SCAN can give a metal moments that are too large, or that the real one lacks, and can choose the wrong order."], "values": {"filled_shells": {"V 3d": {"electrons_per_atom": 3.7, "centre_eV": -1.8, "lower_mark_eV": -4.6, "upper_mark_eV": -0.3}, "Sb 5s": {"electrons_per_atom": 1.7, "centre_eV": -9.72, "lower_mark_eV": -14.4, "upper_mark_eV": -2.6}, "Sb 5p": {"electrons_per_atom": 2.6, "centre_eV": null, "lower_mark_eV": null, "upper_mark_eV": -1.3}, "Se 4p": {"electrons_per_atom": 4.5, "centre_eV": -3.2, "lower_mark_eV": -5.2, "upper_mark_eV": -1.6}}, "states_at_the_fermi_level_per_eV_per_atom": 0.27, "mean_states_per_eV_per_atom_in_ranges_from_the_fermi_level": {"−1.5 to 0 eV": 0.54, "−0.3 to 0 eV": 0.61, "0 to 0.3 eV": 0.17, "0 to 1.5 eV": 0.4}, "shares_at_the_fermi_level_percent": {"V 3d": 63, "Se 4p": 25, "Sb 5s": 5, "Sb 5p": 4, "the rest": 4}, "states_at_the_fermi_level_per_eV_per_atom_of_its_element": {"V 3d": 0.55, "Sb 5s": 0.16, "Sb 5p": 0.16, "Se 4p": 0.11}}, "structure": {"cell": {"a": 7.605, "c": 10.323}, "sites": [["V", "8i", 0.2257, 0, 0.3983], ["Sb", "2a", 0, 0, 0], ["Se", "8i", 0.2376, 0, 0.633], ["Se", "8i", 0.2897, 0, 0.1408]], "relaxed_in": "r²SCAN", "starting_structure": "a calculated one from the Alexandria database"}, "ground_state": {"method": "r²SCAN", "program": "our DFT code", "energy_above_hull_meV_per_atom": 39, "magnetic_order": "ferromagnetic"}, "notes_on_the_results": {"notes": ["Part of Sb 5p lies far down, among the s bands, which pull its lower mark down to −12.1 eV, and can pull its centre too, which comes out at −4.85 eV, so neither is given as a value.", "Within 1.5 eV of the Fermi level the density of states, per eV and atom and averaged over about 0.1 eV, is highest (1.03) at the upper end of that range. Within 1.5 eV of the Fermi level it is lowest (0.097) at +0.70 eV.", "The remaining notes are on the crystal's structure and ground state.", "The crystal's relaxation began in space group F-43m with 13 atoms in the primitive cell, and didn't keep that symmetry."]}, "run_times": {"this_property": ["Our DFT code, r²SCAN single point with density of states (13 atoms, 7×7×7 k-mesh, 12×12×12 k-mesh for the density of states, spin-polarised): 2.1 min on 16 vCPUs (AMD EPYC)."]}}